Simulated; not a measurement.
{"fragment": "Ta(CO)4", "formula": "TaC4O4", "face": "ε-TaN(10-11)", "about": "Part of a network of reactions for the thermal atomic layer deposition of TaN on itself. The slab was cut from the crystal at rev-vdW-DF2's lattice (a = 5.210, c = 2.913 Å), and is 9.2 Å thick, with its lowest 58% of atoms held and N outermost. In rev-vdW-DF2 it had the lowest surface energy of 12 endings with the film's own formula, of 4 low-index faces that aren't polar, each in its smallest cell. In rev-vdW-DF2's tests of this slab with Cl, CO and an adatom, a finer k-mesh than the energies' moved an energy of adsorption by up to 0.02 eV (0.7%), a wider cell (where the site was the same) by 0.006 eV (0.3%), and more held layers by 0.03 eV (1.1%), where the percentages are of those energies' mean size. Vibrations are taken on a rigid slab, so by the reduced mass the stretch of a bond to one of its N, other than H's, can be a quarter or more too low. The film is taken to be this form of the crystal, though it may grow in another, or be amorphous.", "method": "Plane-wave PAW DFT. rev-vdW-DF2 made the structures and vibrations, from starts that learned potentials proposed, and r²SCAN+rVV10, optB88-vdW and RPBE are single points on those structures. optB88-vdW is close kin to rev-vdW-DF2, so their agreement shows little, and RPBE has no dispersion, so it binds large fragments too weakly. A star marks what is adsorbed. Each fragment is alone in its cell on a clean face, where a film that grows is crowded and rough. Energies are electronic, with no zero-point energy unless they say so. The slab is Ta48N48, with its lowest 56 atoms held, in a cell of 1.12 nm² by 27.5 Å, with a dipole correction. Its k-mesh is 2×2 shifted for structures and 3×3 shifted for energies, which are extrapolated from a Gaussian smearing of 0.2 eV. Each energy had a search for lower electronic states. rev-vdW-DF2's also tested for a magnet, and the other methods have spin only where it found one. Free molecules and solids were relaxed in rev-vdW-DF2 too, in cells and meshes of their own, and each method has one cutoff for them and the slab. Atoms count as bonded within 1.22 times the sum of their covalent radii plus 0.1 Å, and hollows of different stacking aren't told apart. Wavenumbers are with the slab held still, so by the reduced mass the stretch of a bond to one of its atoms is too low, by up to about half where that atom is much the lighter.", "search": "The learned potential PET-MAD relaxed 112 starts, which were made by docking it at random sites. It then tried 96 changes to the lowest. Another learned potential relaxed 144 more starts. DFT relaxed 5 of the proposed structures.", "known_errors": ["Against 9 binding energies of H, O and small molecules on Ru, Rh and Ir, derived from measurements, the mean absolute error was 0.33 eV (29% of the mean size) in rev-vdW-DF2, 0.49 (43%) in r²SCAN+rVV10, 0.33 (29%) in optB88-vdW and 0.29 (25%) in RPBE. In rev-vdW-DF2, all of them were too strong. RPBE's error is mostly that of NH₃ and two alkanes, which it binds too weakly or not at all. In rev-vdW-DF2, 7 differences between them of over 0.2 eV (0.61 on average) were 25% off, and 100% had the right sign. So rev-vdW-DF2 missed our pass mark (0.2 eV and 25%, with differences under 50% off and 85% right in sign). Trends between faces are barely tested. No measured case had a halogen, a precursor or a large ligand, or was on Mo or a compound.", "In all 26 whole reactions that were checked against tabulated enthalpies (of metal halides, carbonyls and RuO₄), all four methods put the way from the gaseous precursor to the film too far uphill, by a mean 1.6 to 1.9 eV a molecule (47% to 57% of the mean size). Their spread doesn't show this error, and how it's shared among the steps is unknown.", "A random 75 early fragments were searched again, about three times as hard and from another seed. In rev-vdW-DF2 that found a state over 0.1 eV lower (3% of a mean formation energy) in 6 of them, by at most 0.8 eV. The larger ones among them had had about 50 to 65 starts on PET-MAD, where later ones have 112."], "first_starts_that_became_something_else_on_PET-MAD": {"Ta(OCCO)(CO)2*": 7, "TaOC(CO)3*": 3, "TaC(CO)3* + O*": 2, "Ta(CO)3* + C* + O*": 1, "others": 1}, "formation_energy_eV": {"reaction": "Ta(solid) + 4 CH4(g) + 4 H2O(g) → Ta(CO)4* + 12 H2(g)", "rev-vdW-DF2": 3.54, "r²SCAN+rVV10": 4.23, "optB88-vdW": 3.08, "RPBE": 5.55, "range": "2.47 eV, 60% of their mean size (1.15 eV without RPBE)", "signs": "agree"}, "in_rev-vdW-DF2": {"bonded": "Ta to 2 N and 4 Ta; C to 2 Ta (×2); O to 1 Ta; O to 2 Ta", "bonds_to_the_slab_Å": {"Ta1–N(s)": [2.13, 2.26], "Ta1–Ta(s)": [2.91, 2.98, 3.1, 3.54], "C2–Ta(s)": [2.22, 2.29], "O3–Ta(s)": [2.11], "C4–Ta(s)": [2.22, 2.66], "O5–Ta(s)": [2.17, 2.3]}, "own_bonds_Å": {"Ta1–C2": 2.37, "C2–O3": 1.29, "Ta1–C4": 2.03, "C4–O5": 1.32, "Ta1–C6": 2.13, "C6–O7": 1.15, "Ta1–C8": 2.12, "C8–O9": 1.16}, "bader_charge_e": -1.35, "bader_charges_e": {"Ta1": 1.86, "C2": -0.07, "O3": -1.1, "C4": -0.24, "O5": -1.16, "C6": 0.83, "O7": -1.08, "C8": 0.71, "O9": -1.1}, "work_function_eV": {"clean": 4.28, "with_it": 4.94}, "d_band_centre_of_the_bonded_atoms_when_clean_eV": 0.94, "largest_move_of_a_slab_atom_Å": 0.1, "wavenumbers_cm-1": "40 40 49 71 109 119 137 141 212 278 318 341 357 375 379 389 395 419 439 469 472 508 621 1200 1273 1943 2010", "poses_and_their_eV_above_it_on_the_structures_mesh": [["Ta to 2 N and 4 Ta; C to 2 Ta (×2); O to 1 Ta; O to 2 Ta", 0.0], ["Ta to 2 N and 4 Ta; C to 2 Ta (×2); O to 1 Ta; O to 2 Ta; C to 1 Ta", 0.2], ["Ta to 2 N and 4 Ta; C to 2 Ta (×2); O to 2 Ta; O to 3 Ta", 0.34], ["Ta to 2 N and 4 Ta; C to 2 Ta; O to 1 Ta; C to 1 Ta", 0.36]], "structure_Å": "Ta1 0.00 0.00 1.13; C2 -2.01 1.21 0.79; O3 -2.81 2.01 1.41; C4 1.72 -1.08 1.02; O5 2.98 -1.36 0.74; C6 -0.52 -0.96 2.97; O7 -0.77 -1.47 3.97; C8 0.47 1.63 2.41; O9 0.65 2.50 3.14; Ta(s) -1.69 0.32 -1.22; Ta(s) 0.32 -2.35 -0.86; Ta(s) 0.31 2.91 -0.86; N(s) 0.36 0.88 -0.91; Ta(s) 2.47 0.34 -0.51; N(s) -1.21 -1.39 0.06; Ta(s) -2.85 2.92 -0.49; Ta(s) 3.73 -2.34 -1.20"}, "run_times": ["a search for a fragment's poses with the learned potential PET-MAD (105 atoms): 1,718 s on 16 vCPUs (Intel Xeon).", "relaxations with a learned potential, and not DFT (105 atoms): 28 s on one shared H100.", "rev-vdW-DF2 relaxation of a slab, 6 runs (96 to 105 atoms): 72 to 680 s each on 16 vCPUs (AMD EPYC, Intel Xeon).", "rev-vdW-DF2 single point on a slab, with a search for lower electronic states, 3 runs (96 to 105 atoms): 88 to 2,210 s each on 16 vCPUs (AMD EPYC, Intel Xeon).", "r²SCAN+rVV10 single point on a slab, with a search for lower electronic states, 2 runs (96 to 105 atoms): 280 to 1,149 s each on 16 vCPUs (AMD EPYC, Intel Xeon).", "optB88-vdW single point on a slab, with a search for lower electronic states, 2 runs (96 to 105 atoms): 102 to 127 s each on 16 vCPUs (Intel Xeon).", "RPBE single point on a slab, with a search for lower electronic states, 2 runs (96 to 105 atoms): 103 to 212 s each on 16 vCPUs (Intel Xeon).", "rev-vdW-DF2 force constants of an adsorbate by finite differences in the DFT code, 2 runs (105 atoms): 1,031 to 2,460 s each on 16 vCPUs (AMD EPYC, Intel Xeon)."]}